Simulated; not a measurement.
{"formula": "TlNbO3", "space_group": "R-3", "property": "refractive index and optical absorption", "method": {"name": "r²SCAN+rVV10 by independent particles, moved to HSE06's gap, without excitons, local fields, phonons or spin–orbit coupling", "program": "dft", "known_error": "In our tests on 54 crystals with direct gaps over 1.2 eV, it missed the refractive index measured below the gap by 3% on average, while Abbe numbers were about a quarter too high, and absorption near the edge was often only half the measured."}, "notes": ["Local fields would lower the index and the absorption most for light polarised perpendicular to its layers. In our tests on four layered semiconductors, that index less the one within the layers was 0.2 to 0.6 too high, so a large birefringence may be half the real one, and a small one many times too small or of the wrong sign. If p, d or f levels of Tl form a band edge, spin–orbit coupling mixes them, which can brighten a weak or forbidden transition, though not one that parity forbids, and can shrink the spread between polarisations.", "The onsets share the error of HSE06's gap. In our tests on 25 oxides of early transition metals to which it gave 2 to 4 eV, HSE06 missed the measured gap, mostly an edge of absorption, by 0.4 eV on average, and was usually too wide.", "The remaining notes are on the crystal's structure and ground state.", "The gap in r²SCAN+rVV10 is typically 20 to 30% too narrow, by our tests.", "With spin–orbit coupling a gap in r²SCAN+rVV10 is usually too narrow, so it needn't be nearer the real one than the gap without."], "caution": "Some of these results are doubtful; see the notes after them.", "values": {"refractive_index_at_long_wavelengths": 2.26, "electronic_permittivity": 5.12, "refractive_index_at_589_nm": 2.36, "refractive_index_at_589_nm_by_polarisation": {"across c": 2.4, "along c": 2.28}, "birefringence_at_long_wavelengths": 0.108, "birefringence_at_589_nm": 0.121, "abbe_number": 17, "onset_of_direct_absorption_at_1_per_μm_eV": 3.99, "onset_above_band_gap_eV": 0.89, "onset_of_direct_absorption_at_10_per_μm_eV": 4.24, "direct_absorption_at_589_nm_per_μm": 0, "efficiency_of_an_ideal_solar_cell_0.5_μm_thick_by_direct_absorption_percent": 0.0}, "structure": {"cell": {"a": 5.378, "c": 19.835}, "sites": [["Tl", "6c", 0, 0, 0.1294], ["Nb", "6c", 0, 0, 0.3428], ["O", "18f", 0.0044, 0.3987, 0.9435]], "relaxed_in": "r²SCAN+rVV10", "starting_structure": "a calculated one from the Alexandria database"}, "ground_state": {"method": "r²SCAN+rVV10", "program": "dft", "energy_above_hull_meV_per_atom": 18, "magnetic_order": "none"}, "notes_on_the_results": {"notes": ["Every transition is moved up by 0.66 eV, which makes the least direct gap 3.77 eV, as in HSE06. The band gap in HSE06 is 3.10 eV, and without phonons nothing is absorbed between the two.", "The transition across r²SCAN+rVV10's least direct gap, at Γ, is forbidden or nearly so: its Kane energy 2|p|²/m is under 0.01 eV. The first transition at that point whose mean Kane energy is 1 eV or more lies 0.21 eV higher.", "Some polarisation reaches 1 per μm at 3.97 eV, and at 4.20 eV all of them do, a spread of 0.23 eV. By axis, it is first reached at 3.97 eV across c and 4.20 eV along c.", "Up to 11 eV, the mean ε₂, smoothed by 0.1 eV, has peaks of 6.0 at 4.6 eV, 9.9 at 5.9 eV and 4.4 at 10.0 eV.", "Sunlight (AM1.5G) offers 1.4 mA/cm² above the band gap of 3.10 eV, of which a film 500 nm thick on a mirror, with no reflection at its front, absorbs 0.0 by direct transitions. With only the radiative loss of a perfect absorber with that gap, a film's efficiency would be 0.0%. With so indirect a gap a real film also absorbs with a phonon's help, as silicon does, and could be far more efficient.", "Spin–orbit coupling, which is left out, narrows the least direct gap by 0.27 eV, and may move the onsets by as much.", "The remaining notes are on the crystal's structure and ground state.", "The crystal lies 18 meV per atom above another structure of this formula, one from the Materials Project in space group P1."]}, "run_times": {"this_property": ["HSE06 single point with band energies (10 atoms, 81 k-points, bands at 4 k-points): 18 s on 16 vCPUs (AMD EPYC).", "r²SCAN+rVV10 single point with independent-particle optics (10 atoms, 108 k-points, 89 bands, k·p interpolation between the k-points): 25 s on 4 vCPUs (AMD EPYC).", "r²SCAN+rVV10 single point with independent-particle optics (10 atoms, 108 k-points, 1 k-point for the optics, 28 empty bands): 16 s on 4 vCPUs (AMD EPYC).", "Together these used 7.5 vCPU-minutes."]}}